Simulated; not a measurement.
{"formula": "Rb2TiOs3O12", "space_group": "C2", "property": "magnetic ground state among collinear orders", "method": {"name": "r²SCAN", "program": "dft", "known_error": "On insulators without a U in our tests, it told rightly whether a magnet has a net moment or is an antiferromagnet in 124 of 135, missed measured ordered moments by 0.4 μB on average, and gave an order to 9 of 22 that really have none. Its competing phases and elements may have used any of our builds. Put on one zero, their energies agreed within 0.13 meV per atom in nine of ten, but about one magnetic run in fifty ended in another state."}, "notes": ["The moments are spins alone, and a site's is that within a sphere whose radius is about 0.4 of its atom's shortest bond. That holds only a third to three quarters of a 4d or 5d ion's spin.", "A label such as Os2 counts that element's sites, in the structure's order.", "The values with spin–orbit coupling rest on a further run, with no atom moved and the spins started along c. All the others leave it out.", "With spin–orbit coupling a gap in r²SCAN is usually too narrow, so it needn't be nearer the real one than the gap without.", "The magnetic orders were compared without spin–orbit coupling, which is strong on Os, and can change which is lowest."], "caution": "Some of these results are doubtful; see the notes after them.", "structure": {"cell": {"a": 12.402, "b": 7.166, "c": 12.416, "beta": 109.02}, "sites": [["Rb", "4c", 0.1857, 0, 0.062], ["Rb", "4c", 0.1875, 0.5151, 0.5677], ["Ti", "4c", 0.2446, 0.9948, 0.7385], ["Os", "2a", 0, 0.4969, 0], ["Os", "2b", 0, 0.0028, 0.5], ["Os", "4c", 0.0003, 0.7537, 0.2497], ["Os", "4c", 0.0047, 0.253, 0.7514], ["O", "4c", 0.0222, 0.8023, 0.405], ["O", "4c", 0.0243, 0.1877, 0.4039], ["O", "4c", 0.0314, 0.0054, 0.2173], ["O", "4c", 0.0311, 0.4996, 0.7161], ["O", "4c", 0.0317, 0.3005, 0.9134], ["O", "4c", 0.0352, 0.6883, 0.9049], ["O", "4c", 0.1456, 0.5157, 0.0892], ["O", "4c", 0.1501, 0.3121, 0.276], ["O", "4c", 0.1528, 0.698, 0.2764], ["O", "4c", 0.1573, 0.1921, 0.7893], ["O", "4c", 0.1578, 0.8157, 0.7857], ["O", "4c", 0.1616, 0, 0.5866]], "relaxed_in": "r²SCAN", "starting_structure": "a calculated one from the Alexandria database"}, "values": {"magnetic_order": "ferrimagnetic", "kind_of_order_is_decided_in_this_method": true, "net_moment_μB_per_formula_unit": 1.0, "magnetisation_T": 0.045, "site_moments_μB": {"Os2": 0.83, "Os1": -0.22, "Os3": 0.68, "Os4": -0.58, "O8": -0.04, "O11": 0.13, "O9": 0.16, "O12": 0.07, "O5": -0.06, "O2": 0.05, "O3": 0.03}, "with_spin_orbit": {"sizes_of_spin_moments_μB": {"Os": {"from": 0.18, "to": 0.76}, "O": {"from": 0.01, "to": 0.15}}, "net_spin_moment_μB_per_formula_unit": 1.0}, "without_it_on_the_same_k_points": {"sizes_of_spin_moments_μB": {"Os": {"from": 0.23, "to": 0.84}, "O": {"from": 0.01, "to": 0.16}}, "net_spin_moment_μB_per_formula_unit": 1.0}, "list_of_orders": [{"order": "parallel spins (0.4 μB on Os)", "energy_meV_per_magnetic_atom": 0}, {"order": "the ground state's order (spins opposed in 2/3 of the Os–Os pairs at 3.58 Å and half at 6.20 Å)", "energy_meV_per_magnetic_atom": 3.2}, {"order": "spins opposed in 2/3 of the Os–Os pairs at 3.58 Å and 1/3 at 6.20 Å", "energy_meV_per_magnetic_atom": 5.2}, {"order": "spins opposed in 1/3 of the Os–Os pairs at 3.58 Å and half at 6.20 Å", "energy_meV_per_magnetic_atom": 6.2}]}, "ground_state": {"method": "r²SCAN", "program": "dft", "energy_above_hull_meV_per_atom": 29}, "notes_on_the_results": {"notes": ["By their coarse meshes of k-points, the list's energies can be several meV off.", "The crystal's relaxation began in space group R-3m with 18 atoms in the primitive cell, and didn't keep that symmetry.", "Spins are opposed in all of the Os3–Os4 pairs at 3.58 Å and in all of the Os2–Os4 pairs at 3.58 Å. The pairs that O bridges at over 140° are Os–O–Os at 3.59 Å (140 to 144°) and 3.60 Å (140°), all opposed.", "This is the lowest state found from 11 collinear starts. The list's distances and energies, per magnetic atom, are from rougher runs with fewer k-points, on the structure relaxed from parallel spins. With the two compared states relaxed and with the full k-points, this state lies 62 meV per magnetic atom below parallel spins. The list leaves out further states, from +10.3 up. The atoms that count as magnetic here are 5/6 of the Os.", "This order ends lower than in the list, after a relaxation that shifts atoms by up to 0.15 Å.", "Without a U, the gap in r²SCAN of a compound with moments on an open d shell can be several times too narrow."]}}